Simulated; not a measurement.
{"formula": "Mg3Rh2PdIn3", "space_group": "P-62m", "property": "relaxed structure and formation energy", "method": {"name": "r²SCAN", "program": "dft", "known_error": "On alloys and other crystals with few anions or none in our tests, it missed measured formation enthalpies by 0.05 eV per atom and volumes by 1.5% on average. Its competing phases and elements may have used any of our builds. Put on one zero, their energies agreed within 0.13 meV per atom in nine of ten, but about one magnetic run in fifty ended in another state."}, "notes": ["A learned potential took the relaxation's first steps, and DFT finished it. No distortion of lower symmetry was looked for, except any that an order of spins or orbitals brings, so the crystal may be unstable against one.", "The hull is built from a list of measured and predicted phases of these elements, in the same method. Most of those were relaxed by a learned potential and then loosely by DFT, which in a few left the potential's cell as it was.", "In our tests the cohesive energies of 22 transition metals missed by 0.4 eV per atom on average, and a compound carries its elements' errors in proportion.", "The states at the Fermi level are averaged over about 0.1 eV.", "Our list of phases has no other structure of this formula, so none was compared."], "values": {"formation_energy_eV_per_atom": -0.46, "energy_above_hull_meV_per_atom": 65, "cohesive_energy_eV_per_atom": 3.49, "band_gap_eV": 0.0, "states_at_fermi_level_per_eV_per_atom": 0.4, "unenhanced_sommerfeld_coefficient_mJ_per_K2_per_mol_of_atoms": 0.94, "density_g_per_cm3": 7.62, "volume_Å3_per_atom": 17.68, "magnetic_order": "none", "dimensions_of_bonding": 3, "is_polar": false, "nearest_neighbours_Å": {"Mg–Pd": 2.66, "Mg–Rh": 2.76, "Rh–In": 2.85}, "neighbours": {"Mg": "2 Pd at 2.66 Å, 2 Rh at 2.76 Å, 6 In (2 at 3.01 and 4 at 3.06 Å) and 2 Mg at 3.18 Å [anticuboctahedron]", "Rh": "3 Mg at 2.76 Å, 6 In at 2.85 Å and 2 Rh at 3.18 Å", "Pd": "6 Mg at 2.66 Å and 3 In at 2.92 Å", "In": "4 Rh at 2.85 Å, 1 Pd at 2.92 Å, 6 Mg (2 at 3.01 and 4 at 3.06 Å) and 2 In at 3.18 Å"}, "shortest_distances_of_other_pairs_Å": {"Pd–Pd": 3.18}, "lowest_mixture_of_other_formulas": [{"formula": "MgRhIn", "space_group": "P4_2/mmc", "share_of_atoms": 0.667, "formation_energy_eV_per_atom": -0.513, "structure_is_from": "Alexandria"}, {"formula": "MgPd2In2", "space_group": "P-3m1", "share_of_atoms": 0.185, "formation_energy_eV_per_atom": -0.617, "structure_is_from": "Alexandria"}, {"formula": "Mg2PdIn", "space_group": "P4/mmm", "share_of_atoms": 0.148, "formation_energy_eV_per_atom": -0.461, "structure_is_from": "Alexandria"}], "energy_above_that_mixture_meV_per_atom": 65}, "structure": {"cell": {"a": 7.597, "c": 3.183}, "sites": [["Mg", "3f", 0.2798, 0, 0], ["Rh", "2c", "1/3", "2/3", 0], ["Pd", "1b", 0, 0, 0.5], ["In", "3g", 0.6162, 0, 0.5]], "relaxed_in": "r²SCAN", "before_relaxation": {"source": "a calculated one from the Alexandria database", "space_group": "P-62m", "cell": {"a": 7.685, "c": 3.187}, "sites": [["Mg", "3f", 0.2814, 0, 0], ["Rh", "2c", "1/3", "2/3", 0], ["Pd", "1b", 0, 0, 0.5], ["In", "3g", 0.6167, 0, 0.5]]}}, "notes_on_the_results": {"notes": ["The formation energy is relative to hcp Mg, fcc Rh, fcc Pd (ferromagnetic in r²SCAN, unlike the real metal; the moments lower that metal by about 10 meV per Pd atom) and tetragonal In.", "No lower state came from starting with parallel or opposed spins."]}, "run_times": {"relaxation_and_ground_state": ["The learned potential PET-MAD, first guess at the structure, which DFT may not use (9 atoms): 9 s on 4 vCPUs (AMD EPYC).", "r²SCAN single point, 11 runs: from 10 s (9 atoms, 300 k-points, light settings) to 45 s (18 atoms, 150 k-points, spin-polarised, light settings) on 4 vCPUs (AMD EPYC), summing to 4.0 min.", "r²SCAN single point (18 atoms, 198 k-points, spin-polarised, light settings): 29 s on 16 vCPUs (AMD EPYC).", "r²SCAN relaxation (9 atoms, 300 k-points, 4 steps): 24 s on 4 vCPUs (AMD EPYC).", "r²SCAN single point with band energies (9 atoms, 324 k-points, bands at 152 k-points): 14 s on 16 vCPUs (AMD EPYC).", "Together these used 30 vCPU-minutes."]}}